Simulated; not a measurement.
{"formula": "Ti4HgCdN2", "space_group": "P-6m2", "property": "relaxed structure and formation energy", "method": {"name": "r²SCAN", "program": "our DFT code", "known_error": "On compounds other than oxides and halides in our tests, it missed measured formation enthalpies by 0.06 eV per atom and volumes by 1.6% on average. Its competing phases and elements may have used any of our builds. Put on one zero, their energies agreed within 0.13 meV per atom in nine of ten, but about one magnetic run in fifty ended in another state."}, "notes": ["A learned potential took the relaxation's first steps, and DFT finished it. No distortion of lower symmetry was looked for, except any that an order of spins or orbitals brings, so the crystal may be unstable against one.", "The values with spin–orbit coupling rest on a further run, with no atom moved. All the others leave it out. In our tests on six compounds, our DFT code and VASP differed by 0.01 eV per atom on average in the coupling's effect on the formation energy.", "The hull is built from a list of measured and predicted phases of these elements, in the same method. Most of those were relaxed by a learned potential and then loosely by DFT, which in a few left the potential's cell as it was.", "In our tests the cohesive energies of 22 transition metals missed by 0.4 eV per atom on average, and a compound carries its elements' errors in proportion.", "The states at the Fermi level are averaged over about 0.1 eV.", "A label such as Ti1 counts that element's sites, in the structure's order.", "Our list of phases has no other structure of this formula, so none was compared."], "values": {"formation_energy_eV_per_atom": -1.125, "energy_above_hull_meV_per_atom": 0, "cohesive_energy_eV_per_atom": 4.86, "band_gap_eV": 0.0, "states_at_fermi_level_per_eV_per_atom": 0.47, "unenhanced_sommerfeld_coefficient_mJ_per_K2_per_mol_of_atoms": 1.11, "density_g_per_cm3": 7.77, "volume_Å3_per_atom": 14.22, "magnetic_order": "none", "formation_energy_with_spin_orbit_eV_per_atom": -1.14, "band_gap_with_spin_orbit_eV": 0.0, "states_at_fermi_level_with_spin_orbit_per_eV_per_atom": 0.48, "dimensions_of_bonding": 3, "is_polar": false, "nearest_neighbours_Å": {"Ti–N": 2.08, "Ti–Hg": 2.95, "Ti–Cd": 3.01}, "neighbours": {"Ti1": "3 N at 2.08 Å, 9 Ti (3 at 2.80 and 6 at 3.07 Å) and 3 Cd at 3.01 Å", "Ti2": "3 N at 2.08 Å, 9 Ti (3 at 2.80 and 6 at 3.07 Å) and 3 Hg at 2.95 Å", "Hg": "6 Ti at 2.95 Å and 6 Hg at 3.07 Å [anticuboctahedron]", "Cd": "6 Ti at 3.01 Å and 6 Cd at 3.07 Å [anticuboctahedron]", "N": "6 Ti at 2.08 Å [NTi₆ octahedron, angles 85 to 95°]"}, "lowest_mixture_of_other_formulas": [{"formula": "Ti2CdN", "space_group": "P6_3/mmc", "share_of_atoms": 0.5, "formation_energy_eV_per_atom": -1.109, "structure_is_from": "OQMD"}, {"formula": "Ti2HgN", "space_group": "P6_3/mmc", "share_of_atoms": 0.5, "formation_energy_eV_per_atom": -1.14, "structure_is_from": "our own calculations"}], "energy_above_that_mixture_meV_per_atom": 0}, "structure": {"cell": {"a": 3.071, "c": 13.929}, "sites": [["Ti", "2g", 0, 0, 0.3253], ["Ti", "2h", "1/3", "2/3", 0.1697], ["Hg", "1a", 0, 0, 0], ["Cd", "1d", "1/3", "2/3", 0.5], ["N", "2i", "2/3", "1/3", 0.2475]], "relaxed_in": "r²SCAN", "before_relaxation": {"source": "a calculated one from the Open Quantum Materials Database", "space_group": "P-6m2", "cell": {"a": 3.088, "c": 13.977}, "sites": [["Ti", "2g", 0, 0, 0.3254], ["Ti", "2h", "1/3", "2/3", 0.1701], ["Hg", "1a", 0, 0, 0], ["Cd", "1d", "1/3", "2/3", 0.5], ["N", "2i", "2/3", "1/3", 0.2478]]}}, "notes_on_the_results": {"notes": ["Through its 3 N, each Ti shares edges with 3 Ti, and corners with 9 Ti (Ti–N–Ti 95 to 180°). That count leaves out Hg and Cd.", "The formation energy is relative to ω-Ti (lower in r²SCAN than its usual form), solid Hg, hcp Cd and N₂ molecules.", "No lower state came from starting with parallel or opposed spins."]}, "run_times": {"relaxation_and_ground_state": ["The learned potential PET-MAD, first guess at the structure, which DFT may not use (8 atoms): 16 s on 4 vCPUs (AMD EPYC).", "Our DFT code, r²SCAN single point, 10 runs (8 atoms): from 15 s (432 k-points, light settings) to 37 s (1,024 k-points) on 4 vCPUs (Intel Xeon), summing to 4.0 min.", "Our DFT code, r²SCAN single point, 2 runs (16 atoms, spin-polarised, light settings): 26 s (216 k-points) and 32 s (288 k-points) on 16 vCPUs (Intel Xeon).", "Our DFT code, r²SCAN relaxation (8 atoms, 432 k-points, 5 steps): 29 s on 4 vCPUs (Intel Xeon).", "Our DFT code, r²SCAN single point with band energies (8 atoms, 507 k-points, bands at 164 k-points): 33 s on 4 vCPUs (Intel Xeon).", "Our DFT code, r²SCAN single point with density of states (8 atoms, 300 k-points, 2,400-point k-mesh for the density of states): 29 s on 4 vCPUs (Intel Xeon).", "Our DFT code, r²SCAN+SOC single point with density of states (8 atoms, 300 k-points, 2,400-point k-mesh for the density of states): 24 s on 16 vCPUs (Intel Xeon).", "Together these used 45 vCPU-minutes."]}}